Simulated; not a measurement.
{"formula": "Zn2Ga4Al", "space_group": "R-3m", "property": "electric field gradients and quadrupole couplings", "method": {"name": "r²SCAN", "program": "dft", "known_error": "In our tests on 74 crystals, 83 quadrupole couplings of various elements lay typically 10% from the measured ones, and within 25% four times in five, though small ones can be far off."}, "notes": ["The gradients are for atoms at rest. Vzz is the tensor's principal value of largest size. A coupling is the size of eQVzz/h, for the isotope's tabulated quadrupole moment Q (Stone, IAEA, INDC(NDS)-0833, 2021). A site's number counts its element's sites in the structure's order."], "caution": "Some of these results are doubtful; see the notes after them.", "values": {"sites": {"Zn": {"Vzz_1e21_V_per_m2": -0.88, "asymmetry": 0.0, "isotope": "67Zn", "quadrupole_coupling_size_MHz": 2.58, "highest_NQR_line_MHz": 0.775}, "Ga1": {"Vzz_1e21_V_per_m2": 0.87, "asymmetry": 0.0, "isotope": "69Ga", "quadrupole_coupling_size_MHz": 3.59, "highest_NQR_line_MHz": 1.79}, "Ga2": {"Vzz_1e21_V_per_m2": -3.52, "asymmetry": 0.0, "isotope": "69Ga", "quadrupole_coupling_size_MHz": 14.6, "highest_NQR_line_MHz": 7.28}, "Al": {"Vzz_1e21_V_per_m2": 0.76, "asymmetry": 0.0, "Vzz_axis": "along c", "isotope": "27Al", "quadrupole_coupling_size_MHz": 2.69, "highest_NQR_line_MHz": 0.806}}}, "structure": {"cell": {"a": 2.837, "c": 51.1}, "sites": [["Zn", "6c", 0, 0, 0.2374], ["Ga", "6c", 0, 0, 0.1416], ["Ga", "6c", 0, 0, 0.288], ["Al", "3a", 0, 0, 0]], "relaxed_in": "r²SCAN", "starting_structure": "a calculated one from the Alexandria database"}, "ground_state": {"method": "r²SCAN", "program": "dft", "energy_above_hull_meV_per_atom": 131, "magnetic_order": "none"}, "notes_on_the_results": {"notes": ["At Al, a coarser mesh of k-points changes the gradient by 6%.", "By Löwdin's projections, Al's p orbital along the axis of Vzz holds 0.60 electrons, and the two across it 0.66 each on average. These counts move charge from anions to cations, so they compare only between sites with like neighbours, and to about 0.03 electron. In our tests an imbalance of under 0.2 electron followed the gradient poorly.", "At Zn, Ga1 and Ga2, a coarser mesh of k-points may change the gradient by up to a quarter, or by 0.04 × 10²¹ V/m² where it is small."]}, "run_times": {"this_property": ["r²SCAN single point with electric field gradients (7 atoms, 4,096 k-points): 12 s on 16 vCPUs (AMD EPYC).", "r²SCAN single point with electric field gradients (7 atoms, 1,728 k-points): 18 s on 4 vCPUs (AMD EPYC).", "r²SCAN single point (7 atoms, 784 k-points): 14 s on 4 vCPUs (AMD EPYC).", "Together these used 5.3 vCPU-minutes."]}}